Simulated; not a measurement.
{"material": "amorphous Ni₆₂N₂₃Mo₁₅", "nominal_atomic_percent": {"Mo": 15.0, "N": 23.0, "Ni": 62.0}, "how_its_cells_were_made": "The learned potential PET-MAD-S 1.6 cooled 6 melts of about 100 atoms (starting temperature 2500 to 2800 K) at 55 to 61 K/ps, with its pressure corrected to DFT's, to 45% of their starting temperature, and then to 300 K in a few ps. VASP, in r²SCAN at one k-point, without spin, then relaxed each glass's atoms and volume at 0 K. Springs keep nitrogen atoms from pairing while a cell is hot, so a real melt might lose that nitrogen as gas. So fast a quench leaves more disorder than a real glass has, and the composition may really crystallise or unmix.", "cell": "Number 2 of 6. One cell's values scatter about the glass's.", "atoms_in_the_cell": {"Mo": 15, "N": 24, "Ni": 63}, "structure": {"method": "A learned potential's quench, relaxed in r²SCAN by VASP.", "cubic_cell_side_angstrom": 10.332, "positions_angstrom": {"Mo": [[2.61, 4.59, 3.73], [6.08, 9.65, 8.15], [5.73, 0.76, 4.09], [9.36, 5.33, 1.86], [2.56, 0.96, 8.37], [0.67, 2.05, 6.33], [5.52, 1.92, 7.13], [7.14, 8.75, 4.75], [4.35, 6.98, 0.0], [0.37, 8.78, 7.35], [5.6, 7.16, 6.94], [6.2, 9.01, 1.37], [5.45, 5.83, 4.38], [7.4, 1.43, 9.88], [4.84, 3.29, 10.07]], "N": [[1.83, 3.28, 5.17], [3.16, 7.39, 6.62], [5.06, 7.87, 8.75], [6.08, 10.19, 10.05], [0.45, 0.14, 6.37], [4.17, 10.07, 4.35], [3.46, 1.69, 9.98], [1.16, 2.48, 8.18], [2.55, 6.16, 9.54], [7.51, 8.42, 2.79], [5.82, 2.34, 5.33], [7.51, 0.32, 4.79], [4.49, 8.08, 1.62], [6.52, 5.45, 6.44], [7.19, 1.0, 7.88], [4.34, 0.34, 7.57], [1.9, 9.49, 8.5], [1.93, 6.47, 3.73], [6.09, 0.54, 2.17], [4.45, 3.33, 7.97], [4.16, 4.55, 5.05], [6.76, 3.29, 9.39], [5.44, 7.74, 4.99], [5.0, 5.19, 0.4]], "Ni": [[9.64, 8.01, 5.09], [0.77, 9.92, 1.87], [3.29, 4.71, 8.56], [1.92, 7.95, 9.55], [2.8, 4.84, 0.65], [0.11, 5.98, 4.17], [6.56, 5.97, 1.06], [8.64, 4.52, 4.12], [1.82, 2.9, 9.9], [4.64, 4.85, 2.17], [8.39, 3.8, 8.6], [7.53, 3.77, 0.65], [9.29, 4.12, 6.29], [0.66, 10.04, 9.76], [3.55, 7.05, 2.88], [3.55, 5.67, 6.3], [6.04, 2.42, 2.0], [9.08, 0.0, 5.74], [6.84, 7.55, 9.48], [9.35, 7.89, 9.16], [1.6, 7.3, 5.56], [2.22, 1.92, 3.95], [9.96, 1.79, 8.9], [0.46, 4.22, 8.21], [4.74, 0.82, 0.72], [3.18, 3.15, 6.5], [1.25, 4.84, 6.04], [2.81, 8.8, 1.29], [0.26, 7.88, 0.96], [8.96, 2.99, 2.36], [8.39, 2.04, 4.51], [9.92, 3.74, 0.15], [3.54, 2.74, 1.98], [2.85, 10.18, 3.14], [8.28, 7.6, 1.13], [8.08, 8.26, 7.04], [7.75, 6.01, 7.85], [2.29, 1.02, 0.99], [3.69, 8.5, 5.1], [7.96, 0.85, 2.07], [6.03, 4.42, 7.94], [1.85, 6.48, 7.75], [9.93, 6.42, 7.05], [7.8, 6.63, 3.24], [8.39, 2.06, 6.99], [8.7, 10.17, 8.3], [10.03, 1.47, 0.89], [0.74, 5.83, 9.98], [1.29, 6.0, 2.01], [3.48, 0.67, 5.84], [1.2, 9.94, 4.82], [8.67, 5.8, 9.96], [8.0, 6.23, 5.54], [10.26, 1.16, 3.3], [4.85, 3.2, 3.99], [8.93, 9.73, 0.42], [1.23, 8.13, 3.25], [6.93, 3.8, 5.57], [0.25, 3.41, 4.13], [6.86, 4.4, 2.87], [3.6, 8.91, 7.61], [1.16, 3.3, 1.91], [9.21, 9.13, 2.95]]}}, "density": {"method": "The volume that VASP's r²SCAN gave after the learned potential's quench.", "known_error": "Against 31 measured amorphous metals it was 3% high on average, and its root-mean-square error in a change was 9%.", "g_per_cm3": 8.24}, "resistivity": {"method": "Calculated by the Kubo–Greenwood formula, in r²SCAN without spin, by our plane-wave PAW DFT code, at 500 eV on a shifted 3×3×3 mesh. The formula's delta function is broadened to a half-width of 0.1 eV at 1/e of its height. The conductivity is averaged over the axes. The structure is VASP's relaxed one, with no thermal motion, so the temperature enters only by the Fermi function. Spin–orbit coupling, localisation beyond the cell, and a real sample's impurities, voids and surfaces are left out.", "known_error": "It narrowly missed our bar on 93 measured amorphous metals with under 40% of Mn, Fe and Co. It was about 10% low on average, and the root-mean-square error of the logarithm was 26% (32% among films), against 53% for one constant. By a split made afterwards, the 71 that are based on transition metals give 21% against 28%, with 83% of clearly different pairs in the right order, where our bar is 85%. All ten that measure over 300 µΩ cm came out at 0.4 to 0.7 of that. Only one of the 93 held nitrogen, and none was a boride or phosphide of an early transition metal.", "at_300_k_microohm_cm": 153.0, "at_other_broadenings_microohm_cm": {"0.05 eV": 161.0, "0.2 eV": 149.0, "0.4 eV": 144.0}, "notes_on_the_results": {"cautions": ["Among the checked alloys that were calculated at 100 to 200 µΩ cm, one constant did as well as this method (22%), so a small difference from another such alloy may not be real."]}}, "density_of_states": {"method": "Our sums over the same levels, in r²SCAN without spin, by our plane-wave PAW DFT code, each broadened by exp(−x²/s²) with s = 0.15 eV, and counting both spins.", "known_error": "It wasn't checked against measurements. A measured Sommerfeld coefficient is larger than the bare one, by the electrons' coupling to vibrations and spins.", "at_the_fermi_level_per_ev_and_atom": 0.93}, "run_times": ["r²SCAN ground state and Kubo–Greenwood sums in our DFT code (102 atoms): 165 s on 16 vCPUs (AMD EPYC)."]}